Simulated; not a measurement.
{"formula": "BaMgIn", "space_group": "Pnma", "property": "relaxed structure and formation energy", "method": {"name": "r²SCAN", "program": "dft", "known_error": "On alloys and other crystals with few anions or none in our tests, it missed measured formation enthalpies by 0.05 eV per atom and volumes by 1.5% on average. Its competing phases and elements may have used any of our builds. Put on one zero, their energies agreed within 0.13 meV per atom in nine of ten, but about one magnetic run in fifty ended in another state."}, "notes": ["A learned potential took the relaxation's first steps, and DFT finished it. No distortion of lower symmetry was looked for, except any that an order of spins or orbitals brings, so the crystal may be unstable against one.", "The hull is built from a list of measured and predicted phases of these elements, in the same method. Most of those were relaxed by a learned potential and then loosely by DFT, which in a few left the potential's cell as it was.", "The states at the Fermi level are averaged over about 0.1 eV.", "The formation energy is relative to bcc Ba, hcp Mg and tetragonal In."], "structure": {"cell": {"a": 8.736, "b": 5.265, "c": 8.732}, "sites": [["Ba", "4c", 0.0009, 0.25, 0.1912], ["Mg", "4c", 0.1618, 0.25, 0.5778], ["In", "4c", 0.3049, 0.25, 0.9012]], "relaxed_in": "r²SCAN", "before_relaxation": {"source": "a calculated one from the Open Quantum Materials Database", "space_group": "Pnma", "cell": {"a": 8.731, "b": 5.315, "c": 8.678}, "sites": [["Ba", "4c", 0.0007, 0.25, 0.1933], ["Mg", "4c", 0.1673, 0.25, 0.5807], ["In", "4c", 0.3073, 0.25, 0.905]]}}, "values": {"formation_energy_eV_per_atom": -0.414, "energy_above_hull_meV_per_atom": 25, "cohesive_energy_eV_per_atom": 2.46, "band_gap_eV": 0.0, "states_at_fermi_level_per_eV_per_atom": 0.97, "unenhanced_sommerfeld_coefficient_mJ_per_K2_per_mol_of_atoms": 2.3, "density_g_per_cm3": 4.57, "volume_Å3_per_atom": 33.47, "magnetic_order": "none", "dimensions_of_bonding": 3, "is_polar": false, "nearest_neighbours_Å": {"Mg–In": 3.06, "Ba–Mg": 3.61}, "neighbours": {"Ba": "6 Mg at 3.61 to 4.07 Å, 6 In at 3.63 to 3.95 Å and 2 Ba at 4.25 Å", "Mg": "4 In (2 at 3.06, 1 at 3.09 and 1 at 3.12 Å) and 6 Ba at 3.61 to 4.07 Å", "In": "4 Mg (2 at 3.06, 1 at 3.09 and 1 at 3.12 Å) and 6 Ba at 3.63 to 3.95 Å"}, "lowest_mixture_of_other_formulas": [{"formula": "Ba2MgIn3", "space_group": "Cm", "share_of_atoms": 0.531, "formation_energy_eV_per_atom": -0.542, "structure_is_from": "Alexandria"}, {"formula": "Ba2MgIn", "space_group": "Cmcm", "share_of_atoms": 0.271, "formation_energy_eV_per_atom": -0.375, "structure_is_from": "Alexandria"}, {"formula": "Ba2Mg17", "space_group": "R-3m", "share_of_atoms": 0.198, "formation_energy_eV_per_atom": -0.068, "structure_is_from": "the Materials Project"}], "energy_above_that_mixture_meV_per_atom": -11}, "notes_on_the_results": {"notes": ["The crystal lies 25 meV per atom above another structure of this formula, one from Alexandria in space group P4/nmm. That structure has a formation energy of −0.439 eV per atom and 34.5 Å³ per atom, and is listed with 6 atoms in its primitive cell. On its own mesh of k-points, that structure's gap is zero in r²SCAN.", "No lower state came from starting with parallel or opposed spins."]}, "run_times": {"relaxation_and_ground_state": ["The learned potential PET-MAD, first guess at the structure, which DFT may not use (12 atoms): 16 s on 4 vCPUs (AMD EPYC).", "r²SCAN single point, 8 runs (12 atoms): from 11 s (90 k-points, light settings) to 36 s (90 k-points, spin-polarised, light settings) on 4 vCPUs (AMD EPYC), summing to 2.9 min.", "r²SCAN single point, 4 runs: from 11 s (12 atoms, 90 k-points, spin-polarised, light settings) to 50 s (24 atoms, 54 k-points, spin-polarised, light settings) on 16 vCPUs, summing to 91 s.", "r²SCAN relaxation (12 atoms, 90 k-points, 5 steps): 10 s on 16 vCPUs (AMD EPYC).", "r²SCAN single point with band energies (12 atoms, 128 k-points, bands at 120 k-points): 13 s on 16 vCPUs (AMD EPYC).", "Together these used 43 vCPU-minutes."]}}